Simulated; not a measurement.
{"formula": "CuNbF6", "space_group": "R-3", "property": "spin–orbit splittings at the band edges", "method": {"name": "r²SCAN with spin–orbit coupling", "program": "dft", "known_error": "In our tests on 11 semiconductors with no atom heavier than tellurium, r²SCAN's split-off energies were typically 5% under the measured ones (in Carrier and Wei, arXiv:cond-mat/0403409), while its gaps are usually too narrow, and its spin splittings have had only one test against measurement (Sakano et al., arXiv:1205.3005)."}, "notes": ["The bands, and so the gap, were made self-consistent with spin–orbit coupling, with no atom moved.", "The crystal has an inversion, which with time reversal keeps every level twofold, so no band's spins are split.", "Coordinates of k are in the reciprocal axes of the conventional cell.", "The remaining notes are on the crystal's structure and ground state.", "r²SCAN puts Cu's and Ag's filled d levels too high, so such a compound's gap is typically 1 to 2 eV too narrow, and can close."], "values": {"r²SCAN_gap_without_the_coupling_eV": 0.92, "r²SCAN_gap_with_the_coupling_eV": 0.89, "valence_top_at": "zone-boundary point k = (0.5, 0, 0.5)", "conduction_bottom_at": "zone-boundary point k = (0, 0.5, 1)", "valence_spin_splitting_meV": 0, "valence_spin_splitting_coefficient_α_eV_Å": 0, "conduction_spin_splitting_meV": 0, "conduction_spin_splitting_coefficient_α_eV_Å": 0}, "structure": {"cell": {"a": 5.155, "c": 14.287}, "sites": [["Cu", "3a", 0, 0, 0], ["Nb", "3b", 0, 0, 0.5], ["F", "18f", 0.0191, 0.3756, 0.245]], "relaxed_in": "r²SCAN", "starting_structure": "a calculated one, made by putting other elements into a structure from the Materials Project or the Crystallography Open Database and relaxing it with the learned potential PET-OMat"}, "ground_state": {"method": "r²SCAN", "program": "dft", "energy_above_hull_meV_per_atom": 24, "magnetic_order": "none"}, "notes_on_the_results": {"notes": ["Without the coupling, neither edge is a threefold level that lies clear of the other bands, so no split-off energy is given."]}, "run_times": {"this_property": ["r²SCAN+SOC single point with band energies (8 atoms, 162 k-points, with a search for the band edges over many further k-points): 7 s on 16 vCPUs (AMD EPYC)."]}}